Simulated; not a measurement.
{"formula": "La2S3", "space_group": "Pnma", "property": "surface energy and band edges", "of": {"face": "(1 0 0)", "termination": "S, with S at 0.90 Å and LaS at 1.03 Å beneath it as cut"}, "method": {"name": "r²SCAN+rVV10 on a slab, with HSE06 for the band edges that are marked so", "program": "dft", "known_error": "In our tests on ten faces, ionisation energies were on average 0.4 eV off in HSE06 and 0.8 in r²SCAN, and up to 1.1 and 1.7 too low (MgO), and seven faces' affinities 0.3 and 0.4 eV off on average, and up to 0.9 and 1.2; the surface energy is untested."}, "notes": ["The cut parts a slightly buckled plane of atoms, and a face that ends in the whole plane can have very different values.", "The cut breaks 15.2 La–S (3.00 to 3.15 Å) bonds per nm², for the two new faces together.", "The slab is bare and stoichiometric. A learned potential (PET-OMat) chose its cut and starting positions, from which r²SCAN+rVV10 relaxed it, with its middle held. A reconstruction may have been missed.", "The remaining notes are on the crystal's structure and ground state.", "The gap in r²SCAN+rVV10 is typically 20 to 30% too narrow, by our tests."], "caution": "The crystal's structure or ground state is in some doubt; see the notes after the results.", "values": {"surface_energy_J_per_m2": 0.66, "ionisation_energy_eV": 6.08, "electron_affinity_eV": 4.81, "ionisation_energy_hse06_eV": 6.39, "electron_affinity_hse06_eV": 4.67, "gap_at_face_eV": 1.28, "tensile_surface_stress_averaged_over_directions_N_per_m": 0.7, "outer_atoms_move_out_from_slab_middle_A": {"S": -0.26}}, "structure": {"cell": {"a": 7.587, "b": 4.15, "c": 15.844}, "sites": [["La", "4c", 0.145, 0.25, 0.2045], ["La", "4c", 0.2645, 0.25, 0.9558], ["S", "4c", 0.0103, 0.25, 0.3903], ["S", "4c", 0.1462, 0.25, 0.7802], ["S", "4c", 0.3714, 0.25, 0.567]], "relaxed_in": "r²SCAN+rVV10", "starting_structure": "a measured one from the Crystallography Open Database", "slab": {"atoms": 60, "thickness_A": 22.8, "surface_cell": {"a": 4.15, "b": 15.84, "gamma": 90.0}}}, "ground_state": {"method": "r²SCAN+rVV10", "program": "dft", "energy_above_hull_meV_per_atom": 0, "magnetic_order": "none"}, "notes_on_the_results": {"notes": ["The remaining notes are on the crystal's structure and ground state.", "Learned potentials relaxed some other structures of this formula and put them higher, and DFT didn't calculate them, so one may still be lower."]}, "run_times": {"this_property": ["The learned potential PET-OMat, first guess at the structure, which DFT may not use (20 atoms): 7 s on 4 vCPUs (AMD EPYC).", "The learned potential PET-OMat, screening and relaxations of candidate slabs, 3 runs (at most 128 atoms): from 81 s (1 face) to 7.0 min (16 faces) on 16 vCPUs (AMD EPYC), summing to 10 min.", "r²SCAN+rVV10 relaxation in a fixed cell, 8 runs (cell with vacuum): from 20 s (40 atoms, 4 k-points, 4 steps) to 2.5 min (100 atoms, 6 k-points, 6 steps) on 16 vCPUs (AMD EPYC), summing to 8.7 min.", "r²SCAN+rVV10 single point, 12 runs: from 10 s (20 atoms, 70 k-points) to 71 s (100 atoms, 7 k-points, cell with vacuum) on 16 vCPUs (AMD EPYC), summing to 6.7 min.", "r²SCAN+rVV10 single point, 4 runs: from 18 s (20 atoms, 40 k-points) to 26 s (40 atoms, 3 k-points, cell with vacuum) on 4 vCPUs (AMD EPYC), summing to 85 s.", "r²SCAN+rVV10 single point with band energies, 4 runs (cell with vacuum): from 81 s (60 atoms, 10 k-points, bands at 21 k-points) to 3.3 min (100 atoms, 7 k-points, bands at 15 k-points) on 16 vCPUs (AMD EPYC), summing to 9.0 min.", "r²SCAN+rVV10 single point with band energies, 2 runs (20 atoms, bands at 1 k-point): 15 s (18 k-points) and 18 s (30 k-points) on 4 vCPUs (AMD EPYC).", "HSE06 single point with band energies (20 atoms, 30 k-points, bands at 1 k-point): 28 s on 32 vCPUs (AMD EPYC).", "HSE06 single point, 2 runs (40 atoms, 3 k-points, cell with vacuum): 7.5 to 8.8 min each on 16 vCPUs (AMD EPYC).", "HSE06 single point, 2 runs (60 atoms, cell with vacuum): 45 min (3 k-points) and 2.0 h (4 k-points) on 32 vCPUs (AMD EPYC).", "Together these used 103 vCPU-hours.", "These runs were for 4 cuts of its faces together."]}}